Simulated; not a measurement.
{"formula": "WSe2", "space_group": "P6_3/mmc", "property": "point defect", "of": {"defect": "Sc on W's site"}, "method": {"name": "DD-RSH-CAM supercell at one k-point, with the atoms relaxed from where r²SCAN+rVV10 left them after a search in PBEsol, and corrected for its size, with r²SCAN+rVV10's changes of energy in a larger supercell of 114 atoms", "program": "VASP 6.6.1, with our DFT code for the band gap and the permittivities, and pydefect 0.10.1 for the correction", "known_error": "This sort of defect wasn't checked systematically, but donors' levels deeper than 0.1 eV were 0.4 eV from measured ones on average, and anion vacancies' 0.2 eV; those tests had no larger supercell and no relaxation in the hybrid. This method failed a later check on 3d metals on a host atom's site, though it would have passed without the cases in Ge. It missed 4 of 13 measured levels, and we allowed at most a fifth. With each missed one put at a band edge, it was off by 27% of the gap on average, and a guess of mid-gap by 28%. That leaves out 32 more, which it hadn't settled or hadn't been run for. Of the 8 in hosts other than Ge it missed 1, and was off by 19%, against that guess's 23%."}, "notes": ["Charges from +1 to −2 were calculated, in a supercell of 54 atoms whose images lie 9.9 Å apart. There, at one mean-value k-point, away from Γ, VASP relaxed 15 defect structures with PBEsol, and then, with r²SCAN+rVV10, the best at each charge that the defect held. A relaxation stops, often at its first step in the second functional, once it is predicted to gain under 4 meV more in the first or 8 meV in the second, and that gain is counted. One that runs out of steps may have up to 50 meV left. The size correction (after Kumagai and Oba) uses a static permittivity of 6.4 to 14.6 by axis.", "Where Sc has a partly filled d or f shell, its levels are less sure, since its starting structures and spins come from semilocal functionals, and a hybrid too can misplace such a shell.", "No charge more negative than −2 was calculated, though it may reach one, so a level may be missing. This Sc has three valence electrons fewer than the W that it replaces, so the defect could take electrons as far as a charge of −3, and may well have further acceptor levels. Each charge's spin was chosen at a k-point that splits degenerate levels, and in PBEsol unless another came close there, so a higher one may be the true one. Only the nearest neighbours are listed, so longer bonds may be left out.", "The remaining notes are on the crystal's structure and ground state.", "The gap in r²SCAN+rVV10 is typically 20 to 30% too narrow, by our tests."], "caution": "Some of these results are doubtful; see the notes after them.", "structure": {"cell": {"a": 3.3, "c": 13.149}, "sites": [["W", "2c", "1/3", "2/3", 0.25], ["Se", "4f", "1/3", "2/3", 0.6233]], "relaxed_in": "r²SCAN+rVV10", "starting_structure": "a measured one from the Crystallography Open Database"}, "values": {"host_band_gap_eV": 1.52, "stable_charges": [0, -1, -2], "further_charges_may_be_stable": true, "transition_levels": [{"charges": "0/-1", "above_valence_band_eV": 0.48, "below_conduction_band_eV": 1.04}, {"charges": "-1/-2", "above_valence_band_eV": 0.91, "below_conduction_band_eV": 0.6}], "capture_of_a_carrier": {"charge_before": 0, "captures": "electron", "zero_phonon_line_eV": 1.04, "relaxation_energy_eV": 0.02, "mean_phonon_energy_meV": null, "huang_rhys_factor": null, "classical_barrier_to_nonradiative_capture_eV": null, "emission_peak_if_radiative_eV": 1.02, "emission_width_at_300_K_eV": 0.08}}, "ground_state": {"method": "r²SCAN+rVV10", "program": "our DFT code", "energy_above_hull_meV_per_atom": 0, "magnetic_order": "none"}, "notes_on_the_results": {"notes": ["VASP then relaxed the perfect cell and four of the defect's structures in DD-RSH-CAM, on the same lattice but without dispersion forces. The perfect cell's atoms moved by up to 0.02 Å, which gained 0.21 eV, and the defect's structures were given the same moves beforehand. The valence-band top is the perfect cell's highest level, moved by r²SCAN's step from its k-point to the true top. The gap of 1.52 eV is DD-RSH-CAM's by our DFT code on r²SCAN's structure, plus the 0.02 eV by which relaxing widened it at the cell's k-point. These values leave out spin–orbit coupling, which narrows the ground state's gap by 0.08 eV. DD-RSH-CAM's share of exact exchange falls from 100% at short range to 8% at long range, which is the inverse of the crystal's electronic permittivity, and is half way between at 0.4 Å. Where a band edge is made of d levels whose shell isn't full, DD-RSH-CAM's gap can be far too wide: by 1 to 3 eV in the monoxides from MnO to NiO (Liu et al., 2020, J. Phys.: Condens. Matter 32, 015502). In our tests it is 0.7 eV too wide in TiO₂, whose shell is empty, and in LiCoO₂, whose cobalt has no moment, it is 6.5 eV where HSE06 gives 4.2.", "With r²SCAN+rVV10, VASP also relaxed the states that are stable or nearly so in a larger supercell, of 114 atoms whose images lie 14.4 Å apart, and corrected them likewise. That changed their energies by −0.03 eV at +1, −0.12 eV at 0, −0.09 eV at −1 and −0.20 eV at −2. DD-RSH-CAM wasn't run in that cell, and its energies at those charges are given the same changes. A still larger cell might move a level by up to as much again, either way.", "As the Fermi level rises through the gap, the defect's charge goes from 0 to −1, then −2. (0/−1) lies 0.48 eV above the valence-band top and 1.04 eV below the conduction-band bottom. (−1/−2) lies 0.91 eV above the valence-band top and 0.60 eV below the conduction-band bottom. No positive state was found to be stable in the gap (though the crossing (+1/0) lies only 0.20 eV inside the valence band).", "Counting from the valence-band top, the study from r²SCAN+rVV10's energies, in HSE06's gap of 1.5 eV, has (0/−1) at 0.43 eV; (−1/−2) at 0.82 eV. That puts (0/−1) 1.07 eV and (−1/−2) 0.68 eV below HSE06's conduction-band bottom.", "At a charge of −1, with two unpaired electrons and 71% of the atoms' spin on four W, it has 6 Se at 2.58 to 2.62 Å, where W had 6 Se at 2.51 Å. At a charge of −2, with one unpaired electron and 70% of the atoms' spin on four W, it has 6 Se at 2.60 Å, where W had 6 Se at 2.51 Å. At a charge of 0, with one unpaired electron and 90% of the atoms' spin on six W, it has 6 Se at 2.59 to 2.62 Å, where W had 6 Se at 2.51 Å.", "The defect's own relaxation in DD-RSH-CAM gained 0.01 eV at +1, 0.02 eV at 0, 0.01 eV at −1 and 0.01 eV at −2.", "At a charge of 0 the defect can capture an electron from the conduction-band bottom, which frees 1.04 eV. The atoms then move, by 1.0 amu^½ Å in mass-weighted distance, and give 0.02 eV to phonons, so the emission peaks at 1.02 eV. They relax too little within the cell for the phonons' energy to be told from noise, but by a classical estimate the band is 0.08 eV wide at half its height at 300 K. As it came, that energy is 20 meV, for a Huang–Rhys factor of 1.0, which is only for information. The two states' parabolas cross 12.7 eV up, which is the classical barrier to capture without light. Any error in DD-RSH-CAM's gap passes into these energies. With so little relaxation the barrier can't be told from noise either. This hybrid's light wasn't checked against measurement.", "In r²SCAN another spin lay about as low at a charge of 0 and −1. The hybrid may not have been run with that spin, so such a charge may be more stable than it seems here.", "The functionals r²SCAN+rVV10, HSE06 and DD-RSH-CAM agree that this defect can turn negative (an acceptor level), and that it is stable at a charge of 0, −1 and −2. A level counts here however deep it is, and needn't dope the crystal. Further charges may be stable in each. Of the levels that can be compared, (−1/−2) differs most: r²SCAN+rVV10, HSE06 and DD-RSH-CAM put it 55%, 59% and 60% of the way up their gaps, and differ by 5% of the gap. These results aren't independent: each hybrid starts from r²SCAN+rVV10's structures and spins and tries no other charge, and r²SCAN+rVV10 takes HSE06's band edges.", "Across a series of dopants on W's site in this crystal, r²SCAN+rVV10, HSE06 and DD-RSH-CAM mostly agree on the trend of the levels that all three give as values. Among 15 dopants, 109 pairs of those levels have the same charges and lie at least 5% of the gap apart in some functional, and all three put 108 of these pairs in the same order. That leaves out any level that one of them doesn't settle, on which they may agree less. On whether a dopant can turn positive, negative, both or neither anywhere in the gap, they agree for 13 of the 15 whose stable charges all three give."]}, "run_times": {"this_property": ["Our DFT code, r²SCAN DFPT permittivity and Born charges with their ground state (6 atoms, 128 k-points, further k-points of its own for the field's response): 41 s on 4 vCPUs (Intel Xeon).", "Our DFT code, RPA@r²SCAN dielectric matrix at one q-point with its ground state (6 atoms, 9 k-points, 1,113 empty bands, 150 eV screening cutoff): 21 s on 16 vCPUs (Intel Xeon).", "Our DFT code, DD-RSH-CAM single point (6 atoms, 128 k-points): 33 s on 16 vCPUs (Intel Xeon).", "Our DFT code, DD-RSH-CAM's screened stand-in single point with band energies (6 atoms, 128 k-points, bands at 3 k-points): 23 s on 16 vCPUs (AMD EPYC).", "Our DFT code, r²SCAN single point, 2 runs (6 atoms): 4 s (363 k-points) and 6 s (98 k-points) on 4 vCPUs.", "Our DFT code, r²SCAN single point with band energies, 3 runs (6 atoms): from 4 s (98 k-points, bands at 27 k-points) to 15 s (243 k-points, bands at 4 k-points) on 4 vCPUs, summing to 28 s.", "Our DFT code, HSE06 single point with band energies (6 atoms, 128 k-points, bands at 3 k-points): 21 s on 16 vCPUs (AMD EPYC).", "Our DFT code, r²SCAN DFPT Γ-point phonons, permittivity and Born charges with their ground state (6 atoms, 128 k-points, further k-points of its own for the field's response): 44 s on 4 vCPUs (AMD EPYC 9R45).", "pydefect, finite-size charge corrections, 24 runs: 2 to 3 s each on 4 vCPUs, summing to 66 s.", "Its runs, timed or not, include those on the perfect crystal, and the semilocal search for the defect's structures."]}}